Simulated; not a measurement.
{"material": "amorphous SiO₂/largely crystalline HfO₂ with an oxide layer of Ga, at 3.6×10¹⁴ cations/cm²", "family": "thinner and thicker dipole layers between amorphous silica and largely crystalline hafnia", "design": {"dopant": "Ga", "codopant": null, "share": 50, "cations": 4}, "added_cations_1e14_per_cm2": {"Ga": 3.63}, "method": "Learned potentials made this structure. NEP89 quenched the two films, and PET-MAD relaxed them, and then, with every mass set to 25 u, melted the middle of the stack at 5000 K, held it at 3200 K for 4.5 ps, cooled it to 1400 K in 9 ps and then to 100 K, and relaxed it. r²SCAN at 500 eV (PAW, Γ point, dipole correction) then relaxed it for up to 12 steps, towards 0.12 eV/Å. Atoms tagged 0 stayed where the potentials put them, and those tagged 2 moved as one body. The undoped stacks' and crystalline oxides' values were calculated beforehand in the DFT code, with the same PAW files. A threshold shift is the vacuum step of a blank, which is the same stack with a layer of HfO₂, less this stack's. The blank's layer has as many cations as this one. What HSE06 adds to the blank is taken from a blank with eight. No cell was tested for whether bonds still join the silica to the hafnia.", "check_against_measurements": "At this dose the method failed its check. With La, Al and Y, mean shifts from the blank were 0.165 V off, where predicting no shift gives 0.166, though the three came out in the measured order. From the stack with no layer, which wasn't the check's zero, they were 0.05 V off. The measured values were interpolated or scaled from other doses, and the other elements and quantities are unchecked at this one. No measured shift was compared for Ga.", "limits": "There is no silicon channel, gate metal or fixed charge, and the layer was put at the interface by hand. The potentials have no explicit long-range electrostatics. PET-MAD's energies favour large dipoles more than r²SCAN's do, so it probably exaggerates differences between layers. The slab's free faces can set its gap. The melt's height is fixed by an assumed volume for each oxide, which the added thickness mostly repeats.", "note": "This is one small glass. Its step scatters from glass to glass by 0.6 to 1.2 V, depending on the layer, so only the mean of many is a prediction. A state's shares are as the DFT code divides it among the atoms, and another division would give other shares.", "zero_of_the_shifts": "The blank only adds HfO₂ to HfO₂, which should shift nothing, yet its vacuum step lies 0.21 ± 0.05 V from that of the stack with no layer, for an unknown cause. So the zero of these shifts is unsure by about that much, and those from the blank were mostly more negative than the measured ones.", "threshold_shift_of_all_cells_V": {"mean": 0.1, "standard_error": 0.074, "cells": 126, "mean_from_the_stack_with_no_layer": 0.311}, "r2SCAN": {"vacuum_step_hafnia_less_silica_eV": -1.563, "slab_gap_eV": 4.345, "highest_filled_state_shares": {"Si": 0.0, "O": 0.94, "Hf": 0.05, "Ga": 0.0}, "lowest_empty_state_shares": {"Si": 0.0, "O": 0.39, "Hf": 0.61, "Ga": 0.0}, "threshold_shift_V": 0.019, "largest_force_left_eV_per_angstrom": 0.116, "dopants": {"Ga": {"effective_coordination_number": 3.77, "oxygen_bond_angstrom": 1.836, "share_of_its_oxygens_on_Si": 0.71, "share_of_its_oxygens_on_Hf": 0.29}}, "Si_O_Si_bridges": 41, "oxygens_on_one_Si": 15, "O_O_bonds": 0}, "structure_from_the_learned_potentials": {"cell_angstrom": [10.5, 10.5, 28.0], "elements": "Si O Si Si Si O O O O Si O O Si O O O O O Si O O Si O O Si Si O Si O Si O O O O Si O O Si O Si O O O Si Si O Si Si Si O Si O O O Si O O O O O O O O Si O O O O O Si O O O Hf Hf Hf Hf Hf Hf O Hf O Hf O O O O O Hf Hf O O O O Hf O O O Hf O O O O O Hf O O O O Hf Hf Hf Hf O O O O O O O O Hf O Hf O O O Hf O O O O Hf O O O O Hf O Hf O O Hf O O Ga Ga Ga O O O O Ga O", "tags": "1111011000111011111000110010011000100100011110010011110001100100001101111212212111112121222112222111121212112122121122111121122111221122222212221111111111", "positions_angstrom": [[5.641, 8.633, 11.331], [8.126, 0.273, 11.902], [8.369, 9.191, 11.993], [2.6, 7.816, 9.624], [8.864, 7.868, 6.579], [0.681, 0.831, 11.443], [2.186, 3.995, 14.686], [5.533, 2.681, 6.917], [7.373, 4.471, 6.277], [2.384, 2.802, 9.132], [1.915, 7.262, 13.656], [9.286, 3.924, 10.433], [8.059, 4.252, 15.506], [10.433, 10.126, 8.808], [2.848, 10.128, 12.675], [9.163, 1.479, 9.989], [6.223, 7.968, 9.956], [3.286, 1.58, 9.888], [7.767, 7.546, 9.598], [9.747, 3.645, 5.628], [7.304, 3.575, 8.721], [9.928, 2.061, 6.008], [8.707, 8.431, 10.584], [9.526, 8.855, 13.053], [4.35, 5.27, 9.037], [6.373, 3.944, 7.427], [1.922, 7.325, 11.015], [0.784, 9.171, 7.796], [3.167, 4.187, 8.918], [2.685, 3.736, 13.18], [2.341, 2.177, 12.913], [6.188, 0.344, 5.898], [8.029, 0.079, 7.743], [1.421, 7.861, 8.481], [1.634, 0.683, 12.733], [2.064, 2.247, 7.669], [4.922, 0.519, 8.251], [5.622, 3.97, 11.567], [10.311, 8.581, 6.658], [8.949, 4.845, 6.41], [3.718, 6.763, 9.116], [10.378, 6.076, 12.233], [6.862, 8.665, 12.403], [8.502, 4.559, 9.234], [4.141, 0.219, 9.655], [1.906, 10.106, 7.112], [2.13, 1.106, 6.536], [10.35, 2.199, 10.918], [5.07, 1.144, 6.75], [5.334, 5.141, 7.768], [9.991, 9.672, 14.399], [6.557, 1.665, 13.733], [3.286, 9.321, 9.661], [7.922, 5.955, 9.87], [7.746, 10.481, 6.138], [3.649, 1.097, 5.952], [9.071, 6.394, 5.904], [5.104, 4.976, 10.444], [4.428, 3.859, 12.859], [9.815, 1.931, 7.637], [0.899, 1.515, 5.537], [5.248, 1.111, 18.928], [9.45, 4.824, 7.966], [9.256, 0.728, 8.576], [8.181, 7.773, 8.064], [7.981, 8.925, 5.698], [2.216, 4.95, 12.223], [5.763, 2.453, 11.051], [8.751, 1.072, 5.42], [1.442, 6.413, 12.289], [4.432, 7.916, 12.056], [1.06, 2.941, 10.034], [5.171, 9.261, 17.954], [7.055, 9.16, 22.15], [5.044, 7.681, 16.79], [8.805, 6.576, 21.051], [5.303, 1.324, 21.049], [3.696, 5.226, 18.432], [5.303, 6.574, 21.052], [0.253, 6.538, 16.884], [7.488, 4.723, 18.6], [0.669, 1.371, 16.474], [9.052, 4.609, 12.374], [3.384, 6.335, 16.757], [1.802, 10.455, 22.52], [9.119, 3.672, 18.761], [0.058, 5.168, 20.572], [0.869, 3.659, 17.516], [0.054, 9.163, 22.151], [1.803, 6.574, 21.056], [0.05, 10.417, 20.567], [2.292, 8.81, 17.528], [10.388, 8.522, 15.521], [3.552, 10.412, 20.565], [0.054, 3.911, 22.153], [7.055, 2.438, 20.761], [1.801, 2.761, 22.576], [5.287, 6.485, 18.67], [8.773, 7.477, 16.784], [4.243, 2.472, 15.333], [8.258, 5.283, 16.772], [8.805, 8.012, 22.578], [1.699, 1.135, 18.971], [5.303, 10.453, 22.522], [7.074, 10.417, 18.401], [0.055, 7.693, 20.761], [1.878, 6.008, 18.986], [6.954, 4.431, 12.318], [8.802, 10.454, 22.526], [3.291, 10.279, 18.421], [8.805, 1.325, 21.051], [3.554, 9.161, 22.149], [10.456, 1.91, 18.177], [1.804, 8.014, 22.58], [6.676, 1.043, 16.706], [6.437, 4.043, 15.44], [7.056, 10.411, 20.565], [3.553, 7.687, 20.764], [8.288, 8.972, 17.882], [8.782, 4.984, 14.303], [6.858, 7.453, 16.126], [5.085, 2.277, 17.212], [0.053, 2.445, 20.758], [2.213, 2.621, 16.174], [8.805, 6.417, 18.853], [7.055, 7.687, 20.762], [8.801, 5.203, 22.523], [1.831, 7.619, 16.05], [8.695, 1.073, 18.858], [0.722, 0.157, 14.01], [5.304, 2.761, 22.575], [3.55, 5.16, 20.569], [0.092, 5.245, 18.418], [3.373, 3.468, 17.615], [7.051, 5.161, 20.567], [3.553, 2.438, 20.762], [5.302, 5.202, 22.525], [3.552, 3.909, 22.153], [8.805, 2.762, 22.578], [1.801, 1.326, 21.047], [5.304, 10.291, 10.895], [5.304, 8.012, 22.576], [7.054, 3.909, 22.151], [1.804, 5.204, 22.532], [9.972, 2.854, 12.403], [5.49, 3.108, 14.221], [6.563, 1.107, 11.908], [7.759, 1.329, 15.191], [3.756, 8.359, 15.211], [3.429, 0.997, 16.948], [8.678, 10.34, 15.017], [5.752, 3.872, 18.267], [3.334, 8.527, 13.384], [8.68, 2.785, 15.802]]}, "structure_after_r2SCAN": {"cell_angstrom": [10.5, 10.5, 28.0], "elements": "Si O Si Si Si O O O O Si O O Si O O O O O Si O O Si O O Si Si O Si O Si O O O O Si O O Si O Si O O O Si Si O Si Si Si O Si O O O Si O O O O O O O O Si O O O O O Si O O O Hf Hf Hf Hf Hf Hf O Hf O Hf O O O O O Hf Hf O O O O Hf O O O Hf O O O O O Hf O O O O Hf Hf Hf Hf O O O O O O O O Hf O Hf O O O Hf O O O O Hf O O O O Hf O Hf O O Hf O O Ga Ga Ga O O O O Ga O", "tags": "1111011000111011111000110010011000100100011110010011110001100100001101111212212111112121222112222111121212112122121122111121122111221122222212221111111111", "positions_angstrom": [[5.676, 8.66, 11.31], [8.133, 0.303, 11.9], [8.396, 9.225, 11.978], [2.617, 7.837, 9.601], [8.864, 7.868, 6.579], [0.652, 0.915, 11.425], [2.227, 4.118, 14.64], [5.533, 2.681, 6.917], [7.373, 4.471, 6.277], [2.384, 2.802, 9.132], [1.926, 7.346, 13.623], [9.309, 3.886, 10.403], [8.12, 4.401, 15.428], [10.433, 10.126, 8.808], [2.858, 10.218, 12.591], [9.134, 1.487, 9.98], [6.254, 7.964, 9.95], [3.285, 1.586, 9.894], [7.799, 7.548, 9.605], [9.747, 3.645, 5.628], [7.304, 3.575, 8.721], [9.928, 2.061, 6.008], [8.735, 8.451, 10.574], [9.571, 8.922, 13.029], [4.35, 5.27, 9.037], [6.373, 3.944, 7.427], [1.948, 7.407, 11.007], [0.784, 9.171, 7.796], [3.167, 4.187, 8.918], [2.714, 3.821, 13.139], [2.344, 2.267, 12.886], [6.188, 0.344, 5.898], [8.029, 0.079, 7.743], [1.421, 7.861, 8.481], [1.644, 0.776, 12.677], [2.064, 2.247, 7.669], [4.922, 0.519, 8.251], [5.633, 3.996, 11.536], [10.311, 8.581, 6.658], [8.949, 4.845, 6.41], [3.718, 6.763, 9.116], [10.403, 6.142, 12.153], [6.897, 8.675, 12.385], [8.509, 4.55, 9.226], [4.148, 0.23, 9.655], [1.906, 10.106, 7.112], [2.13, 1.106, 6.536], [10.308, 2.283, 10.888], [5.07, 1.144, 6.75], [5.334, 5.141, 7.768], [10.028, 9.778, 14.353], [6.61, 1.773, 13.688], [3.299, 9.336, 9.632], [7.989, 5.952, 9.916], [7.746, 10.481, 6.138], [3.649, 1.097, 5.952], [9.071, 6.394, 5.904], [5.137, 5.012, 10.421], [4.443, 3.918, 12.802], [9.815, 1.931, 7.637], [0.899, 1.515, 5.537], [5.295, 1.25, 18.844], [9.45, 4.824, 7.966], [9.256, 0.728, 8.576], [8.181, 7.773, 8.064], [7.981, 8.925, 5.698], [2.249, 5.037, 12.185], [5.777, 2.484, 11.012], [8.751, 1.072, 5.42], [1.46, 6.488, 12.26], [4.453, 7.962, 12.028], [1.06, 2.979, 10.016], [5.228, 9.4, 17.859], [7.117, 9.298, 22.062], [5.097, 7.82, 16.699], [8.867, 6.714, 20.963], [5.365, 1.462, 20.961], [3.761, 5.36, 18.344], [5.365, 6.712, 20.964], [0.319, 6.663, 16.814], [7.53, 4.877, 18.511], [0.693, 1.5, 16.416], [9.06, 4.694, 12.315], [3.442, 6.458, 16.677], [1.864, 10.593, 22.432], [9.147, 3.816, 18.692], [0.12, 5.306, 20.484], [0.929, 3.778, 17.471], [0.116, 9.301, 22.063], [1.865, 6.712, 20.968], [0.112, 10.555, 20.479], [2.372, 8.939, 17.441], [10.434, 8.653, 15.488], [3.614, 10.55, 20.477], [0.116, 4.049, 22.065], [7.117, 2.575, 20.673], [1.863, 2.899, 22.488], [5.354, 6.62, 18.588], [8.83, 7.614, 16.721], [4.301, 2.625, 15.267], [8.34, 5.422, 16.693], [8.867, 8.15, 22.49], [1.772, 1.271, 18.887], [5.365, 10.591, 22.434], [7.123, 10.562, 18.318], [0.117, 7.831, 20.673], [1.939, 6.142, 18.901], [6.962, 4.446, 12.307], [8.864, 10.592, 22.438], [3.353, 10.414, 18.335], [8.867, 1.463, 20.962], [3.616, 9.298, 22.061], [10.505, 2.041, 18.118], [1.866, 8.152, 22.491], [6.739, 1.2, 16.633], [6.498, 4.216, 15.356], [7.118, 10.548, 20.477], [3.615, 7.825, 20.676], [8.316, 9.107, 17.808], [8.847, 5.127, 14.224], [6.91, 7.572, 16.055], [5.13, 2.416, 17.138], [0.115, 2.583, 20.67], [2.258, 2.735, 16.117], [8.864, 6.568, 18.766], [7.117, 7.825, 20.674], [8.863, 5.341, 22.434], [1.884, 7.733, 15.978], [8.743, 1.207, 18.78], [0.767, 0.248, 13.973], [5.366, 2.899, 22.487], [3.612, 5.298, 20.481], [0.15, 5.375, 18.338], [3.422, 3.596, 17.546], [7.113, 5.299, 20.479], [3.615, 2.576, 20.674], [5.364, 5.34, 22.437], [3.614, 4.047, 22.064], [8.867, 2.9, 22.49], [1.863, 1.464, 20.959], [5.331, 10.308, 10.868], [5.366, 8.15, 22.488], [7.116, 4.047, 22.062], [1.866, 5.342, 22.444], [9.962, 2.936, 12.403], [5.567, 3.236, 14.163], [6.593, 1.163, 11.886], [7.83, 1.461, 15.122], [3.804, 8.481, 15.125], [3.483, 1.123, 16.857], [8.715, 10.45, 14.96], [5.8, 4.019, 18.178], [3.341, 8.624, 13.312], [8.733, 2.93, 15.723]]}, "run_times": ["melt and quench of 2 cells with the learned potential PET-MAD, 64 runs (154 atoms): 1,950 to 4,652 s each on 4 vCPUs (AMD EPYC, Intel Xeon).", "r²SCAN relaxation, 128 runs (154 atoms): 86 to 663 s each on 16 vCPUs (AMD EPYC, Intel Xeon).", "HSE06 single point, 4 runs (154 atoms): 330 to 685 s each on 16 vCPUs (AMD EPYC, Intel Xeon)."]}